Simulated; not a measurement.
{"formula": "LaAgZn2", "space_group": "Pnma", "property": "relaxed structure and formation energy", "method": {"name": "r²SCAN", "program": "dft", "known_error": "On alloys and other crystals with few anions or none in our tests, it missed measured formation enthalpies by 0.05 eV per atom and volumes by 1.5% on average. Its competing phases and elements may have used any of our builds. Put on one zero, their energies agreed within 0.13 meV per atom in nine of ten, but about one magnetic run in fifty ended in another state."}, "notes": ["A learned potential took the relaxation's first steps, and DFT finished it. No distortion of lower symmetry was looked for, except any that an order of spins or orbitals brings, so the crystal may be unstable against one.", "The hull is built from a list of measured and predicted phases of these elements, in the same method. Most of those were relaxed by a learned potential and then loosely by DFT, which in a few left the potential's cell as it was.", "In our tests the cohesive energies of 22 transition metals missed by 0.4 eV per atom on average, and a compound carries its elements' errors in proportion.", "The states at the Fermi level are averaged over about 0.1 eV.", "A label such as Zn1 counts that element's sites, in the structure's order.", "The formation energy is relative to double hcp La, fcc Ag and hcp Zn."], "caution": "Some of these results are doubtful; see the notes after them.", "values": {"formation_energy_eV_per_atom": -0.335, "energy_above_hull_meV_per_atom": 10, "cohesive_energy_eV_per_atom": 2.77, "band_gap_eV": 0.0, "states_at_fermi_level_per_eV_per_atom": 0.71, "unenhanced_sommerfeld_coefficient_mJ_per_K2_per_mol_of_atoms": 1.67, "density_g_per_cm3": 7.52, "volume_Å3_per_atom": 20.84, "magnetic_order": "none", "dimensions_of_bonding": 3, "is_polar": false, "nearest_neighbours_Å": {"Zn–Zn": 2.62, "Ag–Zn": 2.7, "La–Zn": 3.09}, "neighbours": {"La": "9 Zn at 3.09 to 3.31 Å, 5 Ag (2 at 3.27, 1 at 3.29 and 2 at 3.57 Å) and 2 La at 3.95 Å", "Ag": "5 Zn at 2.70 to 3.00 Å, 2 Ag at 3.09 Å and 5 La (2 at 3.27, 1 at 3.29 and 2 at 3.57 Å) [distorted cuboctahedron]", "Zn1": "3 Zn (2 at 2.62 and 1 at 2.84 Å), 2 Ag at 2.70 and 2.82 Å and 5 La (2 at 3.16 and 3 at 3.31 Å)", "Zn2": "3 Zn (2 at 2.62 and 1 at 2.84 Å), 3 Ag (1 at 2.73 and 2 at 3.00 Å) and 4 La (1 at 3.09, 2 at 3.12 and 1 at 3.24 Å)"}, "lowest_mixture_of_other_formulas": [{"formula": "LaZn4", "space_group": "Cmcm", "share_of_atoms": 0.625, "formation_energy_eV_per_atom": -0.372, "structure_is_from": "the Materials Project"}, {"formula": "LaAg2", "space_group": "Imma", "share_of_atoms": 0.375, "formation_energy_eV_per_atom": -0.3, "structure_is_from": "the Materials Project"}], "energy_above_that_mixture_meV_per_atom": 10}, "structure": {"cell": {"a": 7.088, "b": 4.538, "c": 10.366}, "sites": [["La", "4c", 0.2142, 0.25, 0.1662], ["Ag", "4c", 0.4693, 0.25, 0.9007], ["Zn", "4c", 0.0934, 0.25, 0.8581], ["Zn", "4c", 0.2949, 0.25, 0.4591]], "relaxed_in": "r²SCAN", "before_relaxation": {"source": "a guess, made by putting other elements into another crystal's structure, and relaxing or resizing it with learned potentials", "space_group": "Pnma", "cell": {"a": 7.13, "b": 4.54, "c": 10.236}, "sites": [["La", "4c", 0.2047, 0.25, 0.1648], ["Ag", "4c", 0.4677, 0.25, 0.8999], ["Zn", "4c", 0.0944, 0.25, 0.8574], ["Zn", "4c", 0.29, 0.25, 0.4582]]}}, "notes_on_the_results": {"notes": ["Learned potentials relaxed some other structures of this formula and put them higher, and DFT didn't calculate them, so one may still be lower. The nearest are in space groups Cmcm and Fm-3m, and are estimated to lie about 15 and 80 meV per atom higher.", "The relaxed crystal is itself among the listed phases, one built by analogy with a form of PrAgZn₂.", "No lower state came from starting with parallel or opposed spins. The first, coarse run had moments, which died in the relaxation."]}, "run_times": {"relaxation_and_ground_state": ["The learned potential PET-MAD, first guess at the structure, which DFT may not use (16 atoms): 12 s on 4 vCPUs (AMD EPYC).", "r²SCAN single point, 2 runs (16 atoms): 14 s (108 k-points, light settings) and 30 s (36 k-points, spin-polarised) on 4 vCPUs (AMD EPYC).", "r²SCAN single point, 9 runs: from 14 s (16 atoms, 108 k-points, spin-polarised, light settings) to 35 s (32 atoms, 54 k-points, spin-polarised, light settings) on 16 vCPUs, summing to 3.0 min.", "r²SCAN relaxation, 3 runs (16 atoms): from 22 s (288 k-points, 4 steps) to 51 s (120 k-points, spin-polarised, 6 steps) on 16 vCPUs (AMD EPYC), summing to 1.9 min.", "r²SCAN single point with band energies (16 atoms, 144 k-points, bands at 147 k-points): 25 s on 16 vCPUs (AMD EPYC).", "Together these used 89 vCPU-minutes."]}}